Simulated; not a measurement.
{"formula": "Sr2InTaO6", "space_group": "C2/m", "property": "spin–orbit splittings at the band edges", "method": {"name": "r²SCAN with spin–orbit coupling", "program": "dft", "known_error": "In our tests on 11 semiconductors with no atom heavier than tellurium, r²SCAN's split-off energies were typically 5% under the measured ones (in Carrier and Wei, arXiv:cond-mat/0403409), while its gaps are usually too narrow, and its spin splittings have had only one test against measurement (Sakano et al., arXiv:1205.3005)."}, "notes": ["The bands, and so the gap, were made self-consistent with spin–orbit coupling, with no atom moved.", "The crystal has an inversion, which with time reversal keeps every level twofold, so no band's spins are split.", "Coordinates of k are in the reciprocal axes of the conventional cell.", "The remaining notes are on the crystal's structure and ground state.", "In a wide-gap oxide of Ti, V, Nb, Ta, Mo or W, the gap in r²SCAN is typically 0 to 15% below the measured edge of absorption, by our tests."], "values": {"r²SCAN_gap_without_the_coupling_eV": 4.68, "r²SCAN_gap_with_the_coupling_eV": 4.66, "valence_top_at": "zone-boundary point k = (1, 0, 0)", "conduction_bottom_at": "zone-boundary point k = (1, 0, 0)", "valence_spin_splitting_meV": 0, "valence_spin_splitting_coefficient_α_eV_Å": 0, "conduction_spin_splitting_meV": 0, "conduction_spin_splitting_coefficient_α_eV_Å": 0}, "measured": ["Measured on Sr2TaInO6 (P21/c): band gap 3.84 eV (powder, diffuse reflectance)."], "structure": {"cell": {"a": 9.922, "b": 5.746, "c": 5.784, "beta": 125.37}, "sites": [["Sr", "4i", 0.2495, 0, 0.7411], ["In", "2a", 0, 0, 0], ["Ta", "2d", 0, 0.5, 0.5], ["O", "4i", 0.261, 0, 0.1849], ["O", "8j", 0.0415, 0.2585, 0.3029]], "relaxed_in": "r²SCAN", "starting_structure": "a calculated one from the Materials Project"}, "ground_state": {"method": "r²SCAN", "program": "dft", "energy_above_hull_meV_per_atom": 0, "magnetic_order": "none"}, "notes_on_the_results": {"notes": ["Without the coupling, neither edge is a threefold level that lies clear of the other bands, so no split-off energy is given."]}, "run_times": {"this_property": ["r²SCAN+SOC single point with band energies (10 atoms, 4×4×4 k-mesh, with a search for the band edges): 75 s on 16 vCPUs (Intel Xeon)."]}}